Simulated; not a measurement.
{"stack_from_the_bottom_up": "NiSi(010) | about 7.5 C atoms per nm² | NiSi(010)", "subject": "The electrical resistance and the adhesion of a join that holds foreign atoms, such as an etch, a precursor or the air leaves, as at the floor of a via in a chip's wiring.", "series": ["Conductors on both sides of about 7.5 C atoms per nm² (what changes is the conductor)", "C between two crystals of NiSi(010) (what changes is its amount)", "About 7.5 foreign atoms per nm² between two crystals of NiSi(010) (what changes is their element)"], "method": {"structure": "Plane-wave PAW r²SCAN in our DFT code, at 0 K, with a smooth cutoff centred on 480 eV and no spin–orbit coupling. The slab has 116 atoms and 57 Å², with vacuum beyond it and a dipole correction. Its crystals share one plane lattice, at which each bulk was relaxed along the normal. Each lead's outer planes keep that bulk's spacing, and the upper ones move as one block. The rest was relaxed with 14 k-points in the plane and 0.2 eV of Gaussian smearing, without spin.", "search": "The learned potentials PET-MAD-XS and PET-MAD proposed forms, in 1,395 relaxations and short anneals. Those varied each crystal's translation and twin, the foreign atoms' places, those of a compound's unlike atoms, and the number of each lead's atoms at its face (by whole formula units), which come from or go to its bulk. The first, independent searches ended 0.00, 0.01, 0.01 and 0.03 J/m² over PET-MAD's lowest, and others went on from their forms, so a lower one may well exist. r²SCAN relaxed 12 forms, and the lowest that kept both leads' crystals whole is given. The faces, their orientation and the repeat were chosen, and the foreign atoms were kept at the join and from forming a gas's molecules, so their loss wasn't tried.", "resistance": "Landauer transmission at zero bias between two semi-infinite perfect crystals, from plane-wave PAW DFT in our DFT code, in r²SCAN, PBEsol and LAK (the meta-GGA of Lebeda, Aschebrock and Kümmel), all on one structure. The junction's potential comes from a slab of 212 atoms, with about 15 Å or more of each crystal, k-points that span 38 Å or more, a Gaussian smearing of 0.1 eV and no search for lower electronic states. Each crystal's potential comes from a bulk run of its own. The plane waves fade out smoothly around 480 eV in r²SCAN, 390 eV in PBEsol and 570 eV in LAK. The conductance per area, G, is averaged over the electrons' energies at 300 K, with the atoms at rest, and is summed over 74 inequivalent k-points in r²SCAN, on a fixed mesh of 12×12. With G₁ and G₂ the perfect crystals' ballistic conductances, the specific resistance is 1/G − (1/G₁ + 1/G₂)/2, a formula that takes the arriving electrons' directions to be randomised. 1 fΩ m² is 10⁻¹⁵ Ω m².", "adhesion": "The work of separation is the least that was found for a cut at the join, with the foreign atoms free to take any place on either face, so a fast crack may need more. The leads' atoms only relax after each such move, though that can rebuild a face. None comes from or goes to the bulk on parting, so the faces keep any vacancies of the join. The potentials relaxed 874 partings, and r²SCAN their best 6. Those came from two independent searches, whose works agreed within 0.01 J/m². They tried other places for the foreign atoms only in cuts that ran among them or within about a plane of the nearest, though then from any depth, and only relaxed the other cuts. Each half keeps the stack's plane lattice, and was shaken and relaxed by r²SCAN, with no other search for reconstructions. The energies are single points with 30 k-points and 0.15 eV of smearing, extrapolated to none, each with a search for lower electronic states, which tries other magnetic orders in r²SCAN only. PBEsol and RPBE use r²SCAN's structures, scaled evenly to their own mean volume of the two leads."}, "checks_and_errors": {"resistance": "This method missed its lab check. On sharp joins of 27 pairs of elemental metals, the main method differed from the resistances measured in cold, mostly sputtered multilayers by a factor of 1.8 on average, with 16 too high, and several off by over threefold. A magnet counted by a quarter of the sum of its two spins' resistances. Without the 4 pairs that mix most in those samples the mean factor was 1.6. Where two pairs' measurements differ by over 75%, it ordered them rightly 83% of the time. Through a layer of h-BN it was many orders of magnitude under the one measurement, whose transferred sheet may not have been in clean contact. We found no usable measurement for a conducting liner, a residue or a compound's join. As a second code, SIESTA with TBtrans repeated 88 of our smaller junctions in PBEsol, on the same structures and by the same formula. Of those, 53 had a liner or residue, and 81 were drawn at random. It gave no result on 2 more. It hadn't finished 2 more. Our DFT code's whole resistance differed from SIESTA's by a median 1.9%, and by at most 17%.", "adhesion": "Works of adhesion missed our lab check, on 12 similar pairs, nearly all with Cu. Clean cells at 0 K differed from the measurements, most of which were made hot, by 99% of their size on average (10 too high).", "our_tests_of_these_stacks": "In 12 stacks, longer leads with refined k-points moved the resistance by under 4%, but by 9% through graphene. In eight, denser k-points moved the work by under 1%. The structure is far less sure. Nearly tied forms have differed twofold in resistance. In ten such joins a repeat of 1.6 to 2 times the area, with nearly the same amount, changed the resistance by a median 11% and by up to 33%. It changed the work by a median 11% and by up to 43%, except that the weakest join's doubled. Those changes include any misses of the searches. In 12 drawn at random, a search of twice the effort from another seed ended over 0.01 J/m² lower twice and higher twice, by up to 0.09 J/m² (about 4% of a typical work). ", "limits": "A join with foreign atoms is in the lowest form that was found with the conductors' faces free to rearrange, and not as a process would leave it. Leads of one conductor are aligned or twinned, so their clean join has no ordinary grain boundary and little or no resistance, whereas two conductors' has its own. The repeat is too small for wide islands. Semilocal functionals can make an oxide or a halide conduct too well."}, "layers_in_r²SCAN": {"lower NiSi": {"crystal": "MnP type", "axes_of_its_indices_A": [5.1, 3.3, 5.6], "surface_cells": 2, "principal_strains_in_the_plane_percent": [0.0, 0.0], "strain_along_the_normal_percent": 0.0}, "C": {"atoms": {"C": 4}, "atoms_per_nm2": 7.0, "range_of_their_heights_A": 0.0}, "upper NiSi": {"crystal": "MnP type", "axes_of_its_indices_A": [5.1, 3.3, 5.6], "surface_cells": 2, "principal_strains_in_the_plane_percent": [0.0, 0.0], "strain_along_the_normal_percent": 0.0, "least_angle_between_its_closest_rows_and_those_of_the_crystal_below_deg": 0}, "the_conductor's_atoms_at_the_join_beyond_two_perfect_faces": 0}, "resistance": {"by_method": {"r²SCAN": {"specific_resistance_fOhm_m2": 3.05, "conductance_per_fOhm_m2": 0.2065, "perfect_crystal's_ballistic_conductance_per_fOhm_m2": 0.557, "percent_of_channels_reflected": 62.9, "change_in_the_resistance_on_every_other_k_point_percent": -1.5}, "PBEsol": {"specific_resistance_fOhm_m2": 2.81, "conductance_per_fOhm_m2": 0.219, "perfect_crystal's_ballistic_conductance_per_fOhm_m2": 0.569, "percent_of_channels_reflected": 61.5, "change_in_the_resistance_on_every_other_k_point_percent": -0.9}, "LAK": {"specific_resistance_fOhm_m2": 3.22, "conductance_per_fOhm_m2": 0.1992, "perfect_crystal's_ballistic_conductance_per_fOhm_m2": 0.554, "percent_of_channels_reflected": 64.1, "change_in_the_resistance_on_every_other_k_point_percent": -2.8}}, "range_across_methods_as_percent_of_their_mean": 13.4, "what_it_adds_to_a_via_of_10_by_10_nm_in_r²SCAN_ohm": 30.5}, "adhesion": {"the weakest cut": {"work_of_separation_J_m2": {"r²SCAN": 2.44, "PBEsol": 2.68, "RPBE": 1.89}, "C_atoms_on_each_half": {"lower": 2, "upper": 2}, "outer_layers_of_each_relaxed_half_ending_at_its_face": {"lower": "4 Ni + 4 Si / 4 Ni + 4 Si / 4 Ni + 4 Si + 2 C (over 0.6 Å)", "upper": "4 Ni + 4 Si / 4 Ni + 4 Si / 4 Ni + 4 Si + 2 C (over 0.6 Å)"}, "work_functions_of_the_parted_faces_in_r²SCAN_eV": {"lower half": 5.0, "upper half": 5.0}}}, "other_low_forms": [{"r²SCAN_energy_over_the_given_form_J_m2": 0.062, "r²SCAN_specific_resistance_fOhm_m2": 2.58}, {"r²SCAN_energy_over_the_given_form_J_m2": 0.113, "r²SCAN_specific_resistance_fOhm_m2": 2.24}], "with_copper_for_comparison": {"Cu(111) | about 7.5 C atoms per nm² | Cu(111)": {"specific_resistance_fOhm_m2": {"r²SCAN": 0.567, "PBEsol": 0.557, "LAK": 0.581}, "work_of_separation_J_m2": {"r²SCAN": 2.4, "PBEsol": 2.69, "RPBE": 1.56}}}, "bonds_and_charges_in_r²SCAN": {"C": {"its_atoms": {"C": {"atoms": 4, "mean_bader_charge_e": -2.48}}, "their_neighbours": {"C-C": {"shortest_A": 2.85}, "C-Si": {"shortest_A": 1.83, "within_2.24_A": {"for_each_atom": 3.0, "mean_A": 1.85}}, "C-Ni": {"shortest_A": 1.95, "within_2.47_A": {"for_each_atom": 2.0, "mean_A": 2.03}}}, "the_leads'_atoms_that_it_touches_beyond_that_range": {"Si": {"atoms": 8, "mean_bader_charge_e": 1.5}, "Ni": {"atoms": 8, "mean_bader_charge_e": -0.29}}}, "the leads' deeper relaxed planes": {"lower NiSi": {"Si": {"atoms": 12, "mean_bader_charge_e": 0.53}, "Ni": {"atoms": 12, "mean_bader_charge_e": -0.52}}, "upper NiSi": {"Si": {"atoms": 12, "mean_bader_charge_e": 0.56}, "Ni": {"atoms": 8, "mean_bader_charge_e": -0.53}}}, "net_bader_charge_e_per_nm2": {"C": -17.4}}, "notes": ["From the bottom up, the repeat's layers of atoms around the C are 4 Ni + 4 Si / 4 Ni + 4 Si / 4 C + 4 Si / 4 Ni / 4 Ni + 4 Si / 4 Ni + 4 Si, with 1.6, 1.7, 0.6, 1.5 and 1.7 Å between their mean heights. The plane there that the fewest bonds between the leads' atoms cross has 32% as many as in the lower crystal, counting a bond as fading from 2.33 to 2.6 Å."], "structure": {"about": "The relaxed slab. Its first 24 atoms and its next 24 are perfect crystal, which the lower and the upper lead continue.", "cell_A": [[7.5596, 0.0, 0.0], [0.6488, 7.5317, 0.0], [0.0, 0.0, 37.0]], "atoms_A": [["Si", 5.683, 3.921, 9.844], ["Si", 1.579, 0.156, 9.844], ["Si", 6.043, 0.783, 9.844], ["Si", 2.587, 4.549, 9.844], ["Ni", 2.607, 2.285, 9.844], ["Ni", 6.711, 6.051, 9.844], ["Ni", 4.482, 7.474, 9.844], ["Ni", 0.378, 3.708, 9.844], ["Si", 4.123, 1.502, 8.172], ["Si", 0.668, 5.268, 8.172], ["Si", 5.132, 5.895, 8.172], ["Si", 1.027, 2.13, 8.172], ["Ni", 6.333, 2.343, 8.172], ["Ni", 2.878, 6.109, 8.172], ["Ni", 0.0, 0.0, 8.172], ["Ni", 4.104, 3.766, 8.172], ["Si", 5.683, 3.921, 6.5], ["Si", 1.579, 0.156, 6.5], ["Si", 6.043, 0.783, 6.5], ["Si", 2.587, 4.549, 6.5], ["Ni", 2.607, 2.285, 6.5], ["Ni", 6.711, 6.051, 6.5], ["Ni", 4.482, 7.474, 6.5], ["Ni", 0.378, 3.708, 6.5], ["Ni", 1.251, 3.759, 25.259], ["Ni", 4.706, -0.006, 25.259], ["Ni", 2.477, 1.416, 25.259], ["Ni", 6.581, 5.182, 25.259], ["Si", 4.327, 5.396, 25.259], ["Si", 0.223, 1.63, 25.259], ["Si", 4.687, 2.257, 25.259], ["Si", 1.231, 6.023, 25.259], ["Ni", 4.977, 3.817, 26.931], ["Ni", 0.873, 0.051, 26.931], ["Ni", 6.204, 1.474, 26.931], ["Ni", 2.748, 5.24, 26.931], ["Si", 2.767, 2.976, 26.931], ["Si", 6.872, 6.742, 26.931], ["Si", 3.776, 7.37, 26.931], ["Si", 7.231, 3.604, 26.931], ["Ni", 1.251, 3.759, 28.603], ["Ni", 4.706, -0.006, 28.603], ["Ni", 2.477, 1.416, 28.603], ["Ni", 6.581, 5.182, 28.603], ["Si", 4.327, 5.396, 28.603], ["Si", 0.223, 1.63, 28.603], ["Si", 4.687, 2.257, 28.603], ["Si", 1.231, 6.023, 28.603], ["Si", 5.773, 4.051, 16.456], ["Si", 1.669, 0.285, 16.456], ["Si", 5.905, 0.704, 16.456], ["Si", 2.449, 4.47, 16.456], ["Ni", 2.704, 2.288, 16.438], ["Ni", 6.808, 6.053, 16.438], ["Ni", 4.47, 7.375, 16.437], ["Ni", 0.366, 3.609, 16.438], ["Si", 4.128, 1.507, 14.865], ["Si", 0.673, 5.273, 14.865], ["Si", 5.126, 5.889, 14.864], ["Si", 1.021, 2.124, 14.865], ["Ni", 6.312, 2.341, 14.851], ["Ni", 2.857, 6.107, 14.851], ["Ni", 0.003, 0.019, 14.851], ["Ni", 4.107, 3.785, 14.851], ["Si", 5.68, 3.922, 13.184], ["Si", 1.576, 0.156, 13.184], ["Si", 6.041, 0.786, 13.183], ["Si", 2.586, 4.552, 13.183], ["Ni", 2.609, 2.28, 13.172], ["Ni", 6.713, 6.045, 13.172], ["Ni", 4.487, 7.47, 13.172], ["Ni", 0.383, 3.704, 13.172], ["Si", 4.129, 1.502, 11.513], ["Si", 0.673, 5.268, 11.513], ["Si", 5.13, 5.891, 11.512], ["Si", 1.026, 2.125, 11.512], ["Ni", 6.331, 2.346, 11.511], ["Ni", 2.876, 6.112, 11.511], ["Ni", -0.002, 0.002, 11.511], ["Ni", 4.102, 3.768, 11.511], ["Ni", 1.277, 3.762, 18.788], ["Ni", 4.732, -0.004, 18.788], ["Ni", 2.473, 1.392, 18.788], ["Ni", 6.577, 5.158, 18.788], ["Si", 4.081, 5.847, 18.199], ["Si", 7.537, 2.081, 18.199], ["Si", 4.26, 2.542, 18.2], ["Si", 0.805, 6.308, 18.2], ["Ni", 4.969, 3.842, 20.212], ["Ni", 0.865, 0.076, 20.212], ["Ni", 6.182, 1.485, 20.212], ["Ni", 2.726, 5.251, 20.212], ["Si", 2.822, 2.969, 20.334], ["Si", 6.926, 6.735, 20.334], ["Si", 3.78, 7.316, 20.333], ["Si", 7.235, 3.55, 20.333], ["Ni", 1.244, 3.752, 21.971], ["Ni", 5.348, 7.518, 21.971], ["Ni", 2.486, 1.422, 21.97], ["Ni", 6.591, 5.188, 21.969], ["Si", 4.311, 5.349, 21.879], ["Si", 0.207, 1.584, 21.879], ["Si", 4.735, 2.271, 21.879], ["Si", 1.28, 6.037, 21.879], ["Ni", 4.972, 3.824, 23.597], ["Ni", 0.868, 0.058, 23.597], ["Ni", 6.199, 1.48, 23.596], ["Ni", 2.744, 5.246, 23.596], ["Si", 2.787, 2.984, 23.603], ["Si", 6.892, 6.75, 23.603], ["Si", 3.766, 7.351, 23.604], ["Si", 7.222, 3.586, 23.604], ["C", 0.868, 0.485, 18.137], ["C", 5.773, 1.518, 18.138], ["C", 4.972, 4.251, 18.137], ["C", 2.318, 5.284, 18.138]]}, "run_times": ["r²SCAN relaxation of a bulk crystal, in our DFT code (8 atoms): 23 s on 16 vCPUs (AMD EPYC).", "r²SCAN relaxation of the bulk crystals on their common plane lattice, in our DFT code (8 atoms): 51 s on 16 vCPUs (AMD EPYC).", "search for the stack's forms with the learned potentials PET-MAD-XS and PET-MAD, 7 runs (116 atoms): 1,107 to 2,598 s each on 16 vCPUs (AMD EPYC, Intel Xeon).", "r²SCAN relaxation of the stack, in our DFT code, 12 runs (114 to 122 atoms): 15 to 31 s each on one H200.", "r²SCAN single point of a strained bulk crystal, in our DFT code (8 atoms): 81 s on 16 vCPUs (AMD EPYC).", "r²SCAN single point, in our DFT code, 5 runs (58 to 116 atoms): 28 to 54 s each on one H200.", "search for the weakest cut with the learned potentials PET-MAD-XS and PET-MAD, 2 runs (116 atoms): 308 to 404 s each on 16 vCPUs (AMD EPYC).", "r²SCAN relaxation of one of the parted halves, in our DFT code, 12 runs (57 to 59 atoms): 9 to 15 s each on one H200.", "PBEsol relaxation of a bulk crystal, in our DFT code (8 atoms): 32 s on 16 vCPUs (AMD EPYC).", "PBEsol single point, in our DFT code, 3 runs (58 to 116 atoms): 14 to 25 s each on one H200.", "RPBE relaxation of a bulk crystal, in our DFT code (8 atoms): 24 s on 16 vCPUs (AMD EPYC).", "RPBE single point, in our DFT code, 3 runs (58 to 116 atoms): 14 to 23 s each on one H200.", "r²SCAN transmission in our DFT code, 3 runs (212 atoms): 68 to 69 s each on one H200.", "PBEsol transmission in our DFT code (212 atoms): 62 s on one H200.", "LAK transmission in our DFT code (212 atoms): 118 s on one H200."]}